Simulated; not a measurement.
{"formula": "MgSn", "space_group": "Pmmn", "property": "plasma frequency and Fermi velocity", "method": {"name": "r²SCAN", "program": "The DFT code and BoltzTraP2 26.3.1", "known_error": "In our tests on 28 metals, its plasma frequencies missed the measured ones by 13% in the median and were mostly too high, most of all in the magnets Fe and FeSn, at 1.7 and 2.6 times the measured."}, "notes": ["BoltzTraP2 interpolated the bands from 910 irreducible k-points. The sums over the Fermi surface are at 300 K, without spin–orbit coupling. The plasma frequency is Drude's, unscreened. All electrons are taken to have one mean free path λ, which isn't calculated. Correlations that make electrons heavier are left out.", "The remaining notes are on the crystal's structure and ground state.", "r²SCAN puts grey tin, the reference for Sn, about 0.1 eV per atom too far below white tin, the metal (against the real difference in Mehl et al., arXiv:2010.07168). So a metal's formation energy can be about 0.1 eV too high for each Sn atom, as our fit to measured intermetallics also finds, with a wide scatter. That changes its energy above the hull only where elemental Sn is a competing phase."], "caution": "The crystal's structure or ground state is in some doubt; see the notes after the results.", "structure": {"origin_choice": 2, "cell": {"a": 3.547, "b": 16.705, "c": 4.898}, "sites": [["Mg", "2a", 0.25, 0.25, 0.1328], ["Mg", "4e", 0.25, 0.5849, 0.6108], ["Sn", "2b", 0.25, 0.75, 0.3635], ["Sn", "4e", 0.25, 0.0766, 0.8888]], "relaxed_in": "r²SCAN", "starting_structure": "a calculated one from the Alexandria database"}, "values": {"plasma_frequency_eV": 5.31, "rms_fermi_velocity_1e5_m_per_s": 9.16, "resistivity_times_mean_free_path_1e-16_ohm_m2": 17.9, "lowest_plasma_frequency_eV": 2.48, "highest_plasma_frequency_eV": 7.21, "resistivity_times_mean_free_path_along_best_axis_1e-16_ohm_m2": 10.5, "resistivity_times_mean_free_path_along_worst_axis_1e-16_ohm_m2": 53.9}, "ground_state": {"method": "r²SCAN", "program": "dft", "energy_above_hull_meV_per_atom": 125, "magnetic_order": "none"}, "notes_on_the_results": {"notes": ["The plasma frequency is 7.21 eV along a, 5.14 along b and 2.48 along c, with a root mean square of 5.31. On their own k-mesh, these sums have 0.31 states per eV and atom at the Fermi level.", "The resistivity times λ is 10.5 × 10⁻¹⁶ Ω m² along a, 18.5 along b and 53.9 along c, with a harmonic mean of 17.9.", "The remaining notes are on the crystal's structure and ground state.", "Another structure of this formula, one from the Materials Project in space group R-3m, lies 21 meV per atom below the crystal."]}, "run_times": {"this_property": ["r²SCAN single point with band energies, 7 runs (12 atoms, 168 k-points): from 14 s (bands at 144 k-points) to 48 s (bands at 910 k-points) on 16 vCPUs (Intel Xeon), summing to 2.9 min.", "BoltzTraP2, band interpolation and Boltzmann transport, 4 runs (12 atoms, 10 bands): from 9 s (60 irreducible k-points) to 12 s (910 irreducible k-points) on 4 vCPUs (AMD EPYC), summing to 42 s.", "Together these used 48 vCPU-minutes."]}}